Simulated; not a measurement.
{"formula": "K2LiMnH6", "space_group": "P-3m1", "property": "magnetic ground state among collinear orders", "method": {"name": "r²SCAN", "program": "dft", "known_error": "On insulators without a U in our tests, it told rightly whether a magnet has a net moment or is an antiferromagnet in 124 of 135, missed measured ordered moments by 0.4 μB on average, and gave an order to 9 of 22 that really have none. Its competing phases and elements may have used any of our builds. Put on one zero, their energies agreed within 0.13 meV per atom in nine of ten, but about one magnetic run in fifty ended in another state."}, "notes": ["The moments are spins alone, and a site's is that within a sphere whose radius is about 0.4 of its atom's shortest bond."], "caution": "Some of these results are doubtful; see the notes after them.", "values": {"magnetic_order": "ferromagnetic", "kind_of_order_is_decided_in_this_method": false, "net_moment_μB_per_formula_unit": 2.0, "magnetisation_T": 0.17, "site_moments_μB": {"Mn": 1.56}, "list_of_orders": [{"order": "spins opposed in none of the Mn–Mn pairs at 4.84 Å and 2/3 at 5.66 Å", "energy_meV_per_magnetic_atom": -0.3}, {"order": "parallel spins", "energy_meV_per_magnetic_atom": 0}, {"order": "spins opposed in all of the Mn–Mn pairs at 4.84 Å and 2/3 at 5.66 Å", "energy_meV_per_magnetic_atom": 0.2}, {"order": "spins opposed in all of the Mn–Mn pairs at 4.84 Å and none at 5.66 Å", "energy_meV_per_magnetic_atom": 0.5}]}, "structure": {"cell": {"a": 5.662, "c": 4.844}, "sites": [["K", "2d", "1/3", "2/3", 0.2703], ["Li", "1a", 0, 0, 0], ["Mn", "1b", 0, 0, 0.5], ["H", "6i", 0.1367, 0.8633, 0.7043]], "relaxed_in": "r²SCAN", "starting_structure": "a calculated one from the Alexandria database"}, "ground_state": {"method": "r²SCAN", "program": "dft", "energy_above_hull_meV_per_atom": 0}, "notes_on_the_results": {"notes": ["By their coarse meshes of k-points, the list's energies can be several meV off.", "The lowest orders that were compared lie within 1 meV per magnetic atom of each other, so in this method the crystal would order only below about 10 K, if at all, unless other pairs of spins couple more strongly.", "The magnetic order is undecided, since the lowest states are too close to rank with confidence. One of them has opposed spins and no net moment, and the values are for another.", "No state is clearly lower than this one, of those found from five collinear starts. The list's distances and energies, per Mn, are from rougher runs with fewer k-points, on the structure relaxed from parallel spins. With the full k-points, and relaxed only where that promised a gain, the best other state lies 0.3 meV per Mn lower. That is so slight that parallel spins are shown by convention. The gap depends on the order: in r²SCAN and on the same k-points, another state, with opposed spins and no net moment, has a gap that is 0.06 eV wider. In the rougher runs, an opposed order at +0.2 meV per Mn has a gap in r²SCAN that is 0.16 eV wider than parallel spins'. The list leaves out the state without moments, which lies at +1848.", "Without a U, the gap in r²SCAN of a compound with moments on an open d shell can be several times too narrow."]}}